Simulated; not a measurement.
{"formula": "Au6In3Al", "space_group": "P2_1/m", "property": "relaxed structure and formation energy", "method": {"name": "r²SCAN", "program": "dft", "known_error": "On alloys and other crystals with few anions or none in our tests, it missed measured formation enthalpies by 0.05 eV per atom and volumes by 1.5% on average. Its competing phases and elements may have used any of our builds. Put on one zero, their energies agreed within 0.13 meV per atom in nine of ten, but about one magnetic run in fifty ended in another state."}, "notes": ["A learned potential took the relaxation's first steps, and DFT finished it. No distortion of lower symmetry was looked for, except any that an order of spins or orbitals brings, so the crystal may be unstable against one.", "The values with spin–orbit coupling rest on a further run, with no atom moved. All the others leave it out.", "The hull is built from a list of measured and predicted phases of these elements, in the same method. Most of those were relaxed by a learned potential and then loosely by DFT, which in a few left the potential's cell as it was.", "In our tests the cohesive energies of 22 transition metals missed by 0.4 eV per atom on average, and a compound carries its elements' errors in proportion.", "The states at the Fermi level are averaged over about 0.1 eV.", "A label such as Au1 counts that element's sites, in the structure's order.", "The formation energy is relative to fcc Au, tetragonal In and fcc Al.", "Our list of phases has no other structure of this formula, so none was compared."], "values": {"formation_energy_eV_per_atom": -0.217, "energy_above_hull_meV_per_atom": 52, "cohesive_energy_eV_per_atom": 3.35, "band_gap_eV": 0.0, "states_at_fermi_level_per_eV_per_atom": 0.33, "unenhanced_sommerfeld_coefficient_mJ_per_K2_per_mol_of_atoms": 0.77, "density_g_per_cm3": 12.91, "volume_Å3_per_atom": 19.98, "magnetic_order": "none", "formation_energy_with_spin_orbit_eV_per_atom": -0.222, "band_gap_with_spin_orbit_eV": 0.0, "states_at_fermi_level_with_spin_orbit_per_eV_per_atom": 0.33, "dimensions_of_bonding": 3, "is_polar": false, "nearest_neighbours_Å": {"Au–Al": 2.58, "Au–In": 2.77}, "neighbours": {"Au1 and Au3": "2 Al at 2.75 to 2.79 Å, 4 Au at 2.88 to 2.97 Å and 3 In at 2.84 to 2.97 Å", "Au2": "1 Al at 2.64 Å, 3 In (1 at 2.77 and 2 at 2.91 Å) and 5 Au (1 at 2.79, 2 at 2.88 and 2 at 2.93 Å)", "Au4": "6 In at 2.78 to 2.95 Å and 1 Au at 2.79 Å", "Au5": "1 Al at 2.66 Å, 4 In (2 at 2.81, 1 at 2.89 and 1 at 2.95 Å) and 4 Au (2 at 2.90 and 2 at 2.97 Å)", "Au6": "3 Al (1 at 2.58 and 2 at 2.64 Å), 5 Au (2 at 2.89, 2 at 2.93 and 1 at 3.26 Å) and 2 In at 3.35 Å", "In1": "7 Au (5 at 2.77 to 2.89 and 2 at 3.35 Å) and 2 In at 3.42 Å", "In2": "6 Au at 2.79 to 2.97 Å and 4 In (2 at 3.42 and 2 at 3.52 Å)", "In3": "8 Au at 2.91 to 2.97 Å", "Al": "9 Au at 2.58 to 2.79 Å"}, "shortest_distances_of_other_pairs_Å": {"Al–Al": 3.72}, "lowest_mixture_of_other_formulas": [{"formula": "AuIn", "space_group": "Cmcm", "share_of_atoms": 0.6, "formation_energy_eV_per_atom": -0.28, "structure_is_from": "our own calculations"}, {"formula": "Au8Al3", "space_group": "R-3c", "share_of_atoms": 0.275, "formation_energy_eV_per_atom": -0.274, "structure_is_from": "the Materials Project"}, {"formula": "Au4Al", "space_group": "P2_13", "share_of_atoms": 0.125, "formation_energy_eV_per_atom": -0.212, "structure_is_from": "the Materials Project"}], "energy_above_that_mixture_meV_per_atom": 52}, "structure": {"cell": {"a": 10.742, "b": 3.724, "c": 11.148, "beta": 116.34}, "sites": [["Au", "2e", 0.0775, 0.25, 0.2059], ["Au", "2e", 0.1463, 0.25, 0.8509], ["Au", "2e", 0.2607, 0.25, 0.5441], ["Au", "2e", 0.3929, 0.25, 0.0873], ["Au", "2e", 0.701, 0.25, 0.6447], ["Au", "2e", 0.8839, 0.25, 0.3633], ["In", "2e", 0.3929, 0.25, 0.8279], ["In", "2e", 0.4995, 0.25, 0.366], ["In", "2e", 0.8309, 0.25, 0.9401], ["Al", "2e", 0.9319, 0.25, 0.6118]], "relaxed_in": "r²SCAN", "before_relaxation": {"source": "a calculated one from the Alexandria database", "space_group": "P2_1/m", "cell": {"a": 11.138, "b": 3.655, "c": 11.297, "beta": 116.65}, "sites": [["Au", "2e", 0.0754, 0.25, 0.2067], ["Au", "2e", 0.1489, 0.25, 0.8511], ["Au", "2e", 0.2603, 0.25, 0.5409], ["Au", "2e", 0.3934, 0.25, 0.0851], ["Au", "2e", 0.7003, 0.25, 0.6463], ["Au", "2e", 0.8856, 0.25, 0.3664], ["In", "2e", 0.3893, 0.25, 0.8253], ["In", "2e", 0.4998, 0.25, 0.3649], ["In", "2e", 0.8303, 0.25, 0.9393], ["Al", "2e", 0.9303, 0.25, 0.6137]]}}, "notes_on_the_results": {"notes": ["No lower state came from starting with parallel spins."]}, "run_times": {"relaxation_and_ground_state": ["The learned potential PET-MAD, first guess at the structure, which DFT may not use (20 atoms): 18 s on 4 vCPUs (AMD EPYC).", "r²SCAN single point (20 atoms, 24 k-points, spin-polarised): 50 s on 4 vCPUs (Intel Xeon).", "r²SCAN single point, 4 runs (20 atoms): from 10 s (90 k-points, light settings) to 39 s (240 k-points) on 16 vCPUs (Intel Xeon), summing to 1.8 min.", "r²SCAN relaxation, 2 runs (20 atoms): 40 s (96 k-points, 6 steps) and 1.7 min (240 k-points, 7 steps) on 16 vCPUs (Intel Xeon).", "r²SCAN single point with band energies (20 atoms, 140 k-points, bands at 180 k-points): 66 s on 16 vCPUs (Intel Xeon).", "r²SCAN single point with density of states (20 atoms, 70 k-points, 560-point k-mesh for the density of states): 42 s on 16 vCPUs (Intel Xeon).", "r²SCAN+SOC single point with density of states (20 atoms, 70 k-points, 560-point k-mesh for the density of states): 3.4 min on 16 vCPUs (Intel Xeon).", "Together these used 2.5 vCPU-hours."]}}